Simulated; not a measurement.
{"material": "amorphous SiO₂/largely crystalline HfO₂ with an oxide layer of 75% Sm and 25% Ga", "family": "dipole layers between amorphous silica and largely crystalline hafnia", "design": {"dopant": "Sm", "codopant": "Ga", "share": 25}, "added_cations_1e14_per_cm2": {"Ga": 1.81, "Sm": 5.44}, "method": "Learned potentials made this structure. NEP89 quenched the two films, and PET-MAD relaxed them, and then, with every mass set to 25 u, melted the middle of the stack at 5000 K, held it at 3200 K for 4.5 ps, cooled it to 1400 K in 9 ps and then to 100 K, and relaxed it. r²SCAN in our DFT code at 500 eV (PAW, Γ point, dipole correction) then relaxed it for up to 12 steps, towards 0.12 eV/Å. Atoms tagged 0 stayed where the potentials put them, and those tagged 2 moved as one body. The undoped stacks' and crystalline oxides' values were calculated beforehand in our DFT code, with the same PAW files. A threshold shift is the vacuum step of a blank, which is the same stack with a layer of HfO₂, less this stack's. The learned potential is poor for open 4f shells, so it melted Y in place of Sm, and only the DFT relaxation tells the two apart. There Sm is trivalent, with its 4f electrons held in the core, so their levels are left out of the gap.", "check_against_measurements": "This method missed its check: for six elements, differences between mean shifts were 0.32 V off, where 0.25 was allowed and predicting no change gives 0.44. That supports a large change's direction, and not its size. The other quantities are unchecked. No measured shift was compared for Ga. No measured shift was compared for Sm.", "limits": "There is no silicon channel, gate metal or fixed charge, and the layer was put at the interface by hand. The potentials have no explicit long-range electrostatics. PET-MAD's energies favour large dipoles more than r²SCAN's do, so it probably exaggerates differences between layers. The slab's free faces can set its gap. The melt's height is fixed by an assumed volume for each oxide, which the added thickness mostly repeats.", "note": "This is one small glass. Its step scatters from glass to glass by 0.6 to 1.2 V, depending on the layer, so only the mean of many is a prediction. A state's shares are as our DFT code divides it among the atoms, and another division would give other shares.", "caution": "Some of these results are doubtful; see the notes after them.", "zero_of_the_shifts": "The blank only adds HfO₂ to HfO₂, which should shift nothing, yet its vacuum step lies 0.26 ± 0.05 V from that of the stack with no layer, for an unknown cause. So the zero of these shifts is unsure by about that much, and those from the blank were mostly more negative than the measured ones.", "threshold_shift_of_all_cells_V": {"mean": -0.354, "standard_error": 0.072, "cells": 126, "mean_from_the_stack_with_no_layer": -0.102}, "r2SCAN": {"vacuum_step_hafnia_less_silica_eV": -0.168, "slab_gap_eV": 3.778, "highest_filled_state_shares": {"O": 0.96, "Si": 0.0, "Hf": 0.04, "Sm": 0.0, "Ga": 0.0}, "lowest_empty_state_shares": {"O": 0.62, "Si": 0.11, "Hf": 0.09, "Sm": 0.08, "Ga": 0.1}, "threshold_shift_V": -1.326, "largest_force_left_eV_per_angstrom": 0.119, "dopants": {"Ga": {"effective_coordination_number": 3.87, "oxygen_bond_angstrom": 1.874, "share_of_its_oxygens_on_Si": 0.56, "share_of_its_oxygens_on_Hf": 0.56}, "Sm": {"effective_coordination_number": 5.16, "oxygen_bond_angstrom": 2.322, "share_of_its_oxygens_on_Si": 0.38, "share_of_its_oxygens_on_Hf": 0.76}}, "Si_O_Si_bridges": 41, "oxygens_on_one_Si": 15, "O_O_bonds": 0}, "HSE06_on_that_structure": {"vacuum_step_hafnia_less_silica_eV": -0.236, "slab_gap_eV": 4.83}, "structure_from_the_learned_potentials": {"cell_angstrom": [10.5, 10.5, 29.0], "elements": "O Si Si O O Si Si O O Si O O Si O O O O O Si O O O O O O O O O Si O O Si O O O Si Si O O O Si O O O Si O O Si O O Si Si Si O Si O O O O Si O O Si Si Si O Si Si O O O O Hf Hf O Hf Hf O O O Hf Hf O O O O O O O O O O Hf O O O Hf Hf Hf O O O O O O Hf O Hf O O O O O O O O O Hf Hf Hf O O O Hf O O O Hf O O Hf Hf Hf O O Hf O O Hf O O Hf O Hf O Sm Sm O O O O Sm O Ga Sm O Sm O O O O Ga Sm O", "tags": "10001011111010010011000010101010111011110000100001011100011010100010011012111211221212221212222112122111222112121122222121111112121121222211112211111111111111111111", "positions_angstrom": [[10.167, 0.187, 9.803], [2.773, 7.508, 6.112], [5.548, 6.995, 6.916], [3.584, 1.217, 7.857], [1.918, 1.555, 9.993], [3.217, 6.475, 8.622], [1.385, 5.29, 12.448], [4.011, 2.972, 12.551], [3.101, 9.72, 9.529], [4.403, 8.571, 12.928], [8.505, 2.499, 8.937], [2.497, 7.604, 7.711], [0.468, 1.257, 10.74], [8.548, 8.969, 5.954], [0.393, 4.509, 6.69], [8.577, 7.629, 11.335], [6.854, 7.806, 7.428], [10.115, 5.268, 9.053], [3.257, 0.831, 9.387], [3.061, 8.666, 11.962], [9.142, 8.653, 8.524], [6.147, 5.694, 6.154], [2.276, 0.732, 5.724], [8.913, 0.657, 7.491], [1.857, 4.246, 11.267], [10.33, 0.14, 5.346], [9.981, 2.508, 11.064], [8.212, 4.478, 7.398], [0.088, 10.364, 13.461], [4.796, 1.503, 5.574], [8.694, 4.42, 12.13], [2.027, 4.667, 6.644], [3.075, 7.006, 10.126], [6.252, 1.052, 12.201], [4.605, 1.233, 10.196], [0.05, 9.358, 8.944], [5.884, 4.24, 9.68], [4.659, 10.086, 13.593], [5.472, 9.323, 10.928], [0.816, 0.514, 12.142], [6.69, 4.342, 6.855], [7.545, 0.778, 5.23], [4.416, 7.71, 5.959], [2.776, 3.269, 6.234], [5.867, 0.378, 10.782], [5.593, 3.934, 7.997], [2.401, 5.958, 5.676], [9.656, 5.201, 7.506], [9.346, 6.672, 6.895], [6.98, 8.254, 15.307], [8.824, 0.057, 5.959], [3.463, 4.18, 11.712], [9.701, 7.474, 12.437], [0.934, 8.486, 10.016], [1.202, 10.078, 6.052], [2.55, 5.073, 8.132], [4.798, 6.534, 8.276], [0.534, 6.6, 12.016], [4.44, 4.572, 10.454], [6.364, 1.635, 5.987], [6.942, 5.519, 9.746], [6.475, 1.238, 7.57], [9.278, 4.87, 13.571], [3.366, 1.736, 6.341], [7.773, 1.135, 8.553], [0.888, 9.844, 7.642], [2.517, 8.523, 10.441], [8.456, 7.984, 7.22], [6.737, 3.186, 5.742], [3.002, 5.408, 12.919], [7.223, 0.304, 9.832], [1.851, 8.677, 5.458], [1.356, 9.82, 18.343], [4.73, 2.166, 23.344], [4.822, 0.003, 16.516], [9.343, 2.166, 17.632], [3.148, 7.336, 17.973], [2.979, 1.018, 23.768], [3.421, 1.451, 14.923], [8.888, 6.511, 13.654], [2.977, 10.083, 22.24], [6.482, 10.082, 22.239], [2.559, 8.965, 16.845], [4.73, 3.419, 21.762], [8.042, 1.796, 16.25], [6.482, 8.709, 23.709], [9.98, 8.708, 23.72], [8.241, 8.671, 21.757], [3.734, 7.975, 14.328], [2.978, 6.27, 23.769], [0.777, 7.68, 18.13], [4.73, 0.694, 21.953], [9.977, 4.828, 22.245], [8.229, 5.947, 21.949], [6.481, 1.017, 23.767], [2.282, 5.792, 16.702], [8.243, 5.336, 18.789], [4.729, 7.416, 23.341], [6.832, 3.82, 15.938], [1.222, 8.67, 21.757], [8.232, 3.421, 21.76], [7.362, 5.7, 16.92], [6.806, 4.591, 20.068], [3.041, 0.448, 18.587], [1.229, 0.698, 21.952], [2.976, 4.83, 22.247], [4.728, 5.944, 21.954], [1.198, 4.892, 18.11], [2.545, 8.59, 19.62], [6.481, 3.458, 23.715], [4.976, 8.248, 18.587], [8.232, 0.697, 21.949], [8.535, 3.917, 14.606], [10.351, 9.422, 19.909], [1.228, 3.419, 21.765], [2.975, 8.71, 23.709], [6.48, 6.269, 23.768], [8.232, 2.164, 23.342], [6.48, 4.831, 22.244], [6.793, 2.535, 19.666], [4.731, 8.669, 21.757], [2.368, 5.964, 19.446], [7.03, 9.639, 17.574], [4.986, 10.257, 18.588], [7.796, 7.325, 18.838], [9.81, 4.189, 17.73], [10.082, 5.679, 19.862], [8.231, 7.416, 23.34], [7.437, 3.456, 17.993], [9.975, 3.456, 23.718], [6.488, 7.582, 17.247], [3.142, 9.906, 15.146], [1.226, 7.417, 23.341], [0.112, 0.648, 17.534], [9.976, 6.265, 23.769], [9.98, 10.078, 22.242], [9.979, 1.013, 23.77], [1.227, 5.945, 21.953], [0.893, 7.394, 20.08], [1.955, 3.181, 17.945], [8.47, 1.468, 19.264], [8.806, 4.0, 10.102], [2.979, 3.459, 23.72], [1.229, 2.164, 23.347], [9.197, 0.673, 13.747], [3.643, 2.198, 17.067], [6.88, 0.077, 15.572], [6.313, 2.15, 14.482], [5.73, 7.544, 12.648], [1.252, 10.202, 14.57], [5.322, 1.879, 18.579], [3.939, 5.604, 15.136], [10.139, 8.818, 13.136], [6.857, 6.925, 14.076], [7.96, 2.253, 12.864], [0.414, 4.693, 13.628], [8.222, 9.487, 19.42], [6.381, 10.462, 20.126], [6.78, 3.228, 10.568], [4.716, 6.766, 16.724], [4.864, 3.828, 16.244], [4.749, 1.641, 13.569], [6.69, 7.59, 10.477], [6.138, 5.333, 14.505]]}, "structure_after_r2SCAN": {"cell_angstrom": [10.5, 10.5, 29.0], "elements": "O Si Si O O Si Si O O Si O O Si O O O O O Si O O O O O O O O O Si O O Si O O O Si Si O O O Si O O O Si O O Si O O Si Si Si O Si O O O O Si O O Si Si Si O Si Si O O O O Hf Hf O Hf Hf O O O Hf Hf O O O O O O O O O O Hf O O O Hf Hf Hf O O O O O O Hf O Hf O O O O O O O O O Hf Hf Hf O O O Hf O O O Hf O O Hf Hf Hf O O Hf O O Hf O O Hf O Hf O Sm Sm O O O O Sm O Ga Sm O Sm O O O O Ga Sm O", "tags": "10001011111010010011000010101010111011110000100001011100011010100010011012111211221212221212222112122111222112121122222121111112121121222211112211111111111111111111", "positions_angstrom": [[10.143, 0.173, 9.816], [2.773, 7.508, 6.112], [5.548, 6.995, 6.916], [3.584, 1.217, 7.857], [1.927, 1.5, 9.94], [3.217, 6.475, 8.622], [1.505, 5.307, 12.337], [4.234, 3.155, 12.619], [3.217, 9.696, 9.475], [4.656, 8.787, 12.725], [8.521, 2.459, 8.976], [2.497, 7.604, 7.711], [0.505, 1.229, 10.728], [8.548, 8.969, 5.954], [0.393, 4.509, 6.69], [8.797, 7.832, 11.292], [6.854, 7.806, 7.428], [10.115, 5.268, 9.053], [3.293, 0.814, 9.381], [3.155, 8.748, 11.926], [9.142, 8.653, 8.524], [6.147, 5.694, 6.154], [2.276, 0.732, 5.724], [8.913, 0.657, 7.491], [1.975, 4.16, 11.258], [10.33, 0.14, 5.346], [10.036, 2.493, 11.05], [8.212, 4.478, 7.398], [0.321, 10.316, 13.482], [4.796, 1.503, 5.574], [8.878, 4.494, 12.089], [2.027, 4.667, 6.644], [3.073, 7.014, 10.118], [6.451, 1.234, 12.128], [4.615, 1.278, 10.216], [0.05, 9.358, 8.944], [5.932, 4.379, 9.636], [4.85, 10.278, 13.517], [5.452, 9.461, 11.166], [0.908, 0.533, 12.127], [6.69, 4.342, 6.855], [7.545, 0.778, 5.23], [4.416, 7.71, 5.959], [2.776, 3.269, 6.234], [5.903, 0.496, 10.83], [5.593, 3.934, 7.997], [2.401, 5.958, 5.676], [9.656, 5.201, 7.506], [9.346, 6.672, 6.895], [7.237, 8.272, 15.232], [8.824, 0.057, 5.959], [3.586, 4.238, 11.685], [9.908, 7.52, 12.37], [0.991, 8.539, 9.998], [1.202, 10.078, 6.052], [2.55, 5.073, 8.132], [4.798, 6.534, 8.276], [0.634, 6.565, 11.828], [4.484, 4.635, 10.386], [6.364, 1.635, 5.987], [6.956, 5.68, 9.663], [6.475, 1.238, 7.57], [9.454, 4.976, 13.526], [3.366, 1.736, 6.341], [7.773, 1.135, 8.553], [0.888, 9.844, 7.642], [2.576, 8.549, 10.437], [8.456, 7.984, 7.22], [6.737, 3.186, 5.742], [3.113, 5.539, 12.745], [7.149, 0.191, 9.755], [1.851, 8.677, 5.458], [1.628, 9.828, 18.31], [5.132, 2.122, 23.274], [5.031, 0.051, 16.442], [9.784, 2.294, 17.518], [3.453, 7.347, 17.878], [3.381, 0.973, 23.699], [3.575, 1.543, 14.912], [9.072, 6.596, 13.561], [3.379, 10.039, 22.171], [6.884, 10.038, 22.17], [2.794, 8.956, 16.778], [5.131, 3.375, 21.693], [8.49, 1.886, 16.129], [6.884, 8.665, 23.64], [10.382, 8.664, 23.651], [8.642, 8.627, 21.688], [4.042, 8.141, 14.18], [3.379, 6.226, 23.7], [0.96, 7.706, 18.115], [5.132, 0.65, 21.884], [10.379, 4.784, 22.176], [8.631, 5.902, 21.88], [6.882, 0.973, 23.698], [2.519, 5.806, 16.621], [8.502, 5.403, 18.705], [5.131, 7.372, 23.271], [7.065, 3.913, 15.931], [1.623, 8.626, 21.688], [8.634, 3.377, 21.691], [7.518, 5.755, 16.874], [7.15, 4.582, 20.014], [3.309, 0.474, 18.566], [1.63, 0.653, 21.882], [3.378, 4.786, 22.178], [5.13, 5.9, 21.885], [1.317, 4.993, 17.994], [2.865, 8.548, 19.519], [6.883, 3.414, 23.646], [5.251, 8.308, 18.5], [8.633, 0.653, 21.879], [8.754, 4.024, 14.578], [10.777, 9.506, 19.937], [1.63, 3.375, 21.695], [3.377, 8.665, 23.639], [6.881, 6.224, 23.698], [8.633, 2.12, 23.273], [6.881, 4.786, 22.175], [7.132, 2.538, 19.567], [5.132, 8.625, 21.688], [2.656, 5.943, 19.303], [7.258, 9.709, 17.487], [5.302, 10.332, 18.507], [8.097, 7.391, 18.732], [9.948, 4.446, 17.481], [10.426, 5.636, 19.746], [8.633, 7.372, 23.271], [7.72, 3.492, 17.899], [10.377, 3.412, 23.649], [6.742, 7.649, 17.177], [3.42, 9.939, 15.11], [1.628, 7.373, 23.272], [0.288, 0.546, 17.496], [10.378, 6.221, 23.7], [10.382, 10.034, 22.173], [10.381, 0.969, 23.7], [1.629, 5.901, 21.884], [1.259, 7.372, 20.034], [1.707, 3.112, 17.748], [8.87, 1.603, 19.14], [8.846, 3.996, 10.113], [3.381, 3.415, 23.65], [1.63, 2.119, 23.277], [9.36, 0.491, 13.792], [3.757, 2.295, 17.064], [7.229, 0.13, 15.468], [6.512, 2.232, 14.501], [5.965, 7.634, 12.541], [1.499, 10.27, 14.564], [5.606, 1.928, 18.488], [4.139, 5.644, 14.982], [10.527, 8.749, 13.127], [7.003, 6.998, 13.981], [8.271, 2.268, 12.956], [0.588, 4.775, 13.579], [8.648, 9.616, 19.28], [6.749, 10.583, 20.026], [6.849, 3.392, 10.512], [4.972, 6.859, 16.582], [5.097, 3.909, 16.217], [4.923, 1.769, 13.621], [6.906, 7.837, 10.347], [6.382, 5.372, 14.398]]}, "notes_on_the_results": {"known_limit": "Where our DFT code holds a lanthanide's 4f shell in the core, it uses pslibrary's PAW files with an added f projector. That projector was set by agreement with VASP, so a repeat in VASP isn't wholly independent. "}, "run_times": ["melt and quench of 2 cells with the learned potential PET-MAD, 64 runs (164 atoms): 3,313 to 5,301 s each on 4 vCPUs (AMD EPYC, Intel Xeon).", "r²SCAN relaxation in our DFT code, 128 runs (164 atoms): 157 to 1,051 s each on 16 vCPUs (AMD EPYC, Intel Xeon).", "HSE06 single point in our DFT code, 4 runs (164 atoms): 526 to 1,251 s each on 16 vCPUs (AMD EPYC, Intel Xeon)."]}